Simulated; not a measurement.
{"formula": "Y4MgSe7", "space_group": "Cm", "property": "band gap", "method": {"name": "HSE06, without phonons or spin–orbit coupling, but for the values that name the coupling", "program": "dft", "known_error": "In our tests on 150 semiconductors to which it gave 1 to 4 eV, HSE06 missed the measured gap by 0.3 eV on average, and was up to about 1 eV too narrow in ionic ones."}, "notes": ["In our tests on 16 gaps under 4 eV, HSE06 with the coupling was 0.2 eV narrower than measured on average, and it can be 1 eV narrower in an ionic crystal.", "Coordinates of k are in the reciprocal axes of the conventional cell."], "values": {"band_gap_eV": 1.37, "gap_type": "indirect", "valence_top_at": "Γ", "conduction_bottom_at": "zone-boundary point k = (1, 0, 0)", "least_direct_gap_eV": 1.88, "least_direct_gap_at": "zone-boundary point k = (1, 0, 0)", "band_gap_with_spin_orbit_eV": 1.32}, "structure": {"cell": {"a": 13.087, "b": 3.947, "c": 11.987, "beta": 105.2}, "sites": [["Y", "2a", 0, 0, 0], ["Y", "2a", 0.1191, 0, 0.4373], ["Y", "2a", 0.3066, 0, 0.2003], ["Y", "2a", 0.693, 0, 0.7956], ["Mg", "2a", 0.8896, 0, 0.583], ["Se", "2a", 0.0361, 0, 0.7827], ["Se", "2a", 0.2728, 0, 0.6521], ["Se", "2a", 0.3386, 0, 0.9531], ["Se", "2a", 0.507, 0, 0.5177], ["Se", "2a", 0.6611, 0, 0.056], ["Se", "2a", 0.7492, 0, 0.3647], ["Se", "2a", 0.9657, 0, 0.2215]], "relaxed_in": "r²SCAN+rVV10", "starting_structure": "a calculated one from the Alexandria database"}, "ground_state": {"method": "r²SCAN+rVV10", "program": "dft", "energy_above_hull_meV_per_atom": 15, "band_gap_eV": 0.98, "magnetic_order": "none"}, "notes_on_the_results": {"notes": ["The gap with spin–orbit coupling is HSE06's, less the 0.05 eV that the coupling takes from the gap in r²SCAN on this structure."]}, "run_times": {"this_property": ["HSE06 single point with band energies (12 atoms, 81 k-points, bands at 3 k-points): 95 s on 16 vCPUs (AMD EPYC).", "r²SCAN single point, 2 runs (12 atoms): 13 s (36 k-points) and 32 s (120 k-points) on 4 vCPUs (AMD EPYC).", "r²SCAN single point with band energies (12 atoms, 36 k-points, bands at 98 k-points): 19 s on 16 vCPUs (AMD EPYC).", "r²SCAN single point with band energies (12 atoms, 36 k-points, bands at 31 k-points): 23 s on 4 vCPUs (AMD EPYC).", "r²SCAN+SOC single point with band energies (12 atoms, 36 k-points, with a search for the band edges over many further k-points): 72 s on 16 vCPUs (AMD EPYC).", "Together these used 54 vCPU-minutes.", "Of these, the runs added for a study of the band edges with spin–orbit coupling (methods run: r²SCAN, r²SCAN+SOC) used 29 vCPU-minutes.", "A calculation may also rest on runs that weren't added for it."]}}